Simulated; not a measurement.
{"formula": "CaAlO(BO3)", "space_group": "Ccc2", "property": "point defect", "of": {"defect": "La on Ca's site"}, "method": {"name": "r²SCAN supercell at one k-point, searched from several starting structures in PBEsol, corrected for its size, and set against HSE06's band edges", "program": "VASP 6.6.1, with our DFT code for the band edges and the permittivity, and pydefect 0.10.1 for the correction", "known_error": "Twenty donors' levels were 0.15 eV from measured ones on average, but the seven deeper than 0.1 eV were 0.4 off and the worst 1.4; formation energies were 0.5 eV off for Schottky and Frenkel pairs, nearly all in halides, and a like calculation of neutral oxygen vacancies was 0.8 eV off."}, "notes": ["Charges from +1 to −1 were calculated, in a supercell of 84 atoms whose images lie 10.1 Å apart. There, at one mean-value k-point, away from Γ, VASP relaxed eleven defect structures with PBEsol, and then, with r²SCAN, the best at each charge that the defect held. A relaxation stops, often at its first step in the second functional, once it is predicted to gain under 4 meV more in the first or 8 meV in the second, and that gain is counted. One that runs out of steps may have up to 50 meV left. The size correction (after Kumagai and Oba) uses a static permittivity of 5.4 to 8.5 by axis.", "The remaining notes are on the crystal's structure and ground state.", "The gap in r²SCAN is typically 20 to 30% too narrow, by our tests."], "caution": "Some of these results are doubtful; see the notes after them.", "structure": {"cell": {"a": 8.259, "b": 15.232, "c": 5.751}, "sites": [["Ca", "8d", 0.1426, 0.093, 0], ["Al", "8d", 0.0136, 0.294, 0.2713], ["B", "8d", 0.2368, 0.39, 0.5342], ["O", "8d", 0.0316, 0.2332, 0.018], ["O", "8d", 0.131, 0.0579, 0.5632], ["O", "8d", 0.1511, 0.3671, 0.7316], ["O", "8d", 0.1881, 0.3611, 0.3169]], "relaxed_in": "r²SCAN", "starting_structure": "a measured one from the Crystallography Open Database"}, "values": {"host_band_gap_eV": 6.59, "stable_charges": [1, 0], "further_charges_may_be_stable": true, "transition_levels": [{"charges": "+1/0", "above_valence_band_eV": null, "below_conduction_band_eV": null}], "formation_energy_with_fermi_level_at_valence_band_top_eV": {"+1": -3.78, "0": null}, "formation_energy_with_fermi_level_in_mid_gap_eV": -0.48, "growth_for_these_energies": {"favours_the_defect": "most", "chemical_potentials_from_elements_at_0_K_eV": {"La": -3.46, "Ca": -2.66}, "in_equilibrium_with": ["the phases into which the crystal would decompose, in its place", "solid Ca₂B₂O₅ from the Materials Project", "solid LaB₆ from the Materials Project", "solid CaB₂O₄ from the Materials Project", "solid Ca₃La₃(BO₃)₅ from the Materials Project"]}, "unpaired_electrons": {"+1": 0, "0": 1}}, "ground_state": {"method": "r²SCAN", "program": "our DFT code", "energy_above_hull_meV_per_atom": 10, "magnetic_order": "none"}, "notes_on_the_results": {"notes": ["Aligned by the mean electrostatic potential, HSE06's valence-band top lies 0.84 eV below r²SCAN's, and its conduction-band bottom 0.30 eV above r²SCAN's, whose gap is 5.45 eV with the supercell's settings. Unless it is said below, a deep level stays put while those edges move, so its depth changes by that edge's shift.", "It isn't known whether the defect can turn negative.", "At a charge of +1, it has 7 O at 2.38 to 2.81 Å, where Ca had 6 O at 2.33 to 2.57 Å. At a charge of 0 the defect has the localised electron. 99% of its orbital is on one La. The La's 7 bonds to O, of 2.38 to 2.81 Å, lengthen by between 0.07 and 0.38 Å.", "These energies put the crystal 10 meV per atom above its competing phases of other formulas, which is within the functional's error, so it is taken as level with them, which narrows the chemical potentials' range or fixes them.", "The following capture's numbers are only for information, and aren't settled, since the energy of one of its two charges isn't. At a charge of 0 the defect can capture a hole from the valence-band top, which frees 5.06 eV. The atoms then move, by 3.6 amu^½ Å in mass-weighted distance, and give 1.26 eV to phonons, so the emission peaks at 3.80 eV. Of that relaxation, 0.45 eV is the correction for the cell's size, mostly for the ions' polarisation beyond it. The motion and its forces are only those within the cell. By the forces that set off that motion, the phonons' mean energy is 70 meV, and so the Huang–Rhys factor is 18. That makes the band 0.70 eV wide at half its height in the cold, and 0.75 eV at 300 K. The two states' parabolas cross 2.9 eV up, which is the classical barrier to capture without light. Any error in HSE06's gap passes into these energies.", "Where La has a partly filled d or f shell, its levels are less sure, since r²SCAN misplaces such a shell. At a charge of −1 the extra electrons spread widely from each of the search's usual starting structures that settled in PBEsol, whose conduction band lies too low. So four distorted starting structures were relaxed again at a k-point where that band lies 0.91 eV higher. The lowest structure that kept those electrons localised was relaxed in r²SCAN at the usual k-point, and kept them there too.", "At a charge of 0 the electron settles on La, whose empty 4f levels r²SCAN puts too low, so that charge's energy and levels aren't settled.", "These numbers aren't settled, and are only for information. With the Fermi level at the valence-band top, the formation energy came out at 1.29 eV at a charge of 0. A localised carrier's energy is from an orbital of the distorted cell without it, and moves with its band edge from r²SCAN to HSE06. Counted from the valence-band top, the runs put the level (+1/0) at 5.06 eV.", "With the Fermi level at the valence-band top, the formation energy is 9.03 eV at a charge of −1. By these runs that charge is never stable, and in a larger cell the defect may not keep it.", "O₂ is taken as no richer than at 1000 K and 1 bar, and all else is at 0 K. With the Fermi level less than 3.78 eV above the valence-band top its energy is below zero, so it would form until it had pushed the Fermi level back.", "Only the nearest neighbours are listed, so longer bonds may be left out. HSE06 often makes so wide a gap too narrow, by a few tenths of an eV or, in the widest, by over 2 eV, so levels may lie further from one edge or both than is given, and one just inside the true gap may be missed. The edges' error also passes into the formation energies of charged states, and of those with a shallow or localised carrier."]}, "run_times": {"this_property": ["Our DFT code, r²SCAN single point (28 atoms, 24 k-points): 9 s on 4 vCPUs (AMD EPYC).", "Our DFT code, HSE06 single point (28 atoms, 24 k-points): 47 s on 16 vCPUs (AMD EPYC).", "Our DFT code, r²SCAN single point with band energies (28 atoms, 48 k-points, bands at 4 k-points): 24 s on 4 vCPUs (AMD EPYC).", "Our DFT code, r²SCAN DFPT Γ-point phonons, permittivity and Born charges with their ground state (28 atoms, 24 k-points, further k-points of its own for the field's response): 74 s on 16 vCPUs (AMD EPYC).", "pydefect, finite-size charge corrections, 17 runs: 2 to 4 s each on 4 vCPUs (AMD EPYC), summing to 45 s.", "Its runs, timed or not, include those on the perfect crystal, and any on an element, but not those behind its hull of competing phases."]}}